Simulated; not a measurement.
{"formula": "Ba2Fe4AsP3", "space_group": "Amm2", "property": "orbital make-up of the electronic states", "method": {"name": "r²SCAN, with Löwdin's projections of the states", "program": "our DFT code", "known_error": "In our tests on 61 crystals, our DFT code and VASP agreed within 0.05 eV on a centre and 1 point on a share nine times in ten, but another choice of orbitals often changes a share by 10 to 60% of itself, and typically moves a centre by 0.1 eV, or by 0.3 for an early metal's d and 0.7 for a metal's p."}, "notes": ["Our DFT code projects the states on free atoms' orbitals, made orthogonal by Löwdin's method, and our own script averages over energy, so counts and shares are approximate.", "A shell's centre is the mean energy of the middle 80% of its filled states, over all its element's atoms, and its marks are the means around their 10% and 90% points. Its count includes its share of the bonds, so a formally empty shell has one too.", "Energies are from the Fermi level, and states are counted down to −12 eV, or −17 for Ba 5p, As 4s, As 4p and P 3p. A shell may have gaps between its marks, so its centre is a mean and needn't be a level. Weight in a distant band can pull a mark far out, and the centre too.", "Densities of states are of both spins, and are converged to about 5%, except beside narrow peaks and in dips. Those at the Fermi level are averaged over about 0.1 eV, so beside a steep edge they take in its tail.", "The rest of the states lies in shells that aren't named, such as most elements' outer s, or in no orbital, as between the atoms. Most metals' empty p shells aren't projected on, so their neighbours' counts and shares take in part of that weight.", "The empty d shell of Ba is projected on for the shares, and not for the counts.", "The d shell of Ba is wide enough to take in part of the neighbours' states, so its weight at the Fermi level can be too high.", "These states are calculated without spin–orbit coupling, which would split Ba 5p.", "The remaining notes are on the crystal's structure and ground state.", "r²SCAN puts the magnetic metals Cr, Fe and Co too low in energy beside many of their compounds, so one that has been made can seem unstable, most of all where that element is among its competing phases.", "In square sheets of Fe in tetrahedra, r²SCAN gives moments that are too large, and often a gap. Real crystals with such sheets are mostly metals, with smaller moments or, as in FeSe and LiFeAs, no magnetic order.", "r²SCAN can give a metal moments that are too large, or that the real one lacks, and can choose the wrong order."], "values": {"filled_shells": {"Ba 5p": {"electrons_per_atom": 6.0, "centre_eV": -13.98, "lower_mark_eV": -14.4, "upper_mark_eV": -13.0}, "Fe 3d": {"electrons_per_atom": 6.7, "centre_eV": -2.83, "lower_mark_eV": -4.8, "upper_mark_eV": -0.7}, "As 4s": {"electrons_per_atom": 1.7, "centre_eV": -11.35, "lower_mark_eV": -12.6, "upper_mark_eV": -8.1}, "As 4p": {"electrons_per_atom": 4.4, "centre_eV": -3.37, "lower_mark_eV": -5.3, "upper_mark_eV": -1.2}, "P 3p": {"electrons_per_atom": 4.3, "centre_eV": -3.61, "lower_mark_eV": -5.4, "upper_mark_eV": -1.2}}, "states_at_the_fermi_level_per_eV_per_atom": 0.11, "mean_states_per_eV_per_atom_in_ranges_from_the_fermi_level": {"−1.5 to 0 eV": 0.68, "−0.3 to 0 eV": 0.15, "0 to 0.3 eV": 0.16, "0 to 1.5 eV": 0.68}, "shares_at_the_fermi_level_percent": {"Fe 3d": 52, "Ba 5d": 20, "P 3p": 12, "As 4p": 4, "As 4s": 1, "the rest": 11}, "states_at_the_fermi_level_per_eV_per_atom_of_its_element": {"Ba 5d": 0.11, "Fe 3d": 0.15, "As 4s": 0.006, "As 4p": 0.048, "P 3p": 0.046}}, "structure": {"cell": {"a": 5.465, "b": 5.673, "c": 12.824}, "sites": [["Ba", "2a", 0, 0, -0.0005], ["Ba", "2b", 0.5, 0, 0.5], ["Fe", "8f", 0.2543, 0.2468, 0.2539], ["As", "2a", 0, 0, 0.647], ["P", "2a", 0, 0, 0.3487], ["P", "2b", 0.5, 0, 0.1552], ["P", "2b", 0.5, 0, 0.8503]], "relaxed_in": "r²SCAN", "starting_structure": "a calculated one from the Materials Project"}, "ground_state": {"method": "r²SCAN", "program": "our DFT code", "energy_above_hull_meV_per_atom": 5, "magnetic_order": "antiferromagnetic"}, "notes_on_the_results": {"notes": ["Within 1.5 eV of the Fermi level the density of states, per eV and atom and averaged over about 0.1 eV, is highest (1.28) at +1.25 eV. Within 1.5 eV of the Fermi level it is lowest (0.11) at −0.05 eV."]}, "run_times": {"this_property": ["Our DFT code, r²SCAN single point with density of states, 2 runs (10 atoms, 7×7×7 k-mesh, 2,028-point k-mesh for the density of states, spin-polarised): 3.7 to 4.0 min each on 16 vCPUs (AMD EPYC).", "Of these, the runs added for the analysis of the shells (methods run: r²SCAN) used 64 vCPU-minutes.", "Of these, the runs added for the analysis of the Fermi level (methods run: r²SCAN) used 60 vCPU-minutes.", "A calculation may also rest on runs that weren't added for it."]}}